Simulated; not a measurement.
{"formula": "MgZnSe2", "space_group": "Pmn2_1", "property": "point defect", "of": {"defect": "Mg on Zn's site"}, "method": {"name": "DD-RSH-CAM supercell at one k-point, with the atoms held where r²SCAN+rVV10 left them after a search in PBEsol, and corrected for its size", "program": "VASP 6.6.1, with our DFT code for the band gap and the permittivities, and pydefect 0.10.1 for the correction", "known_error": "This sort of defect wasn't checked systematically, but donors' levels deeper than 0.1 eV were 0.4 eV from measured ones on average, and anion vacancies' 0.2 eV."}, "notes": ["Charges from +2 to −2 were calculated, in a supercell of 48 atoms whose images lie 10.0 Å apart. There, at one mean-value k-point, away from Γ, VASP relaxed 17 defect structures with PBEsol, and then, with r²SCAN+rVV10, the best at each charge that the defect held. A relaxation stops, often at its first step in the second functional, once it is predicted to gain under 4 meV more in the first or 8 meV in the second, and that gain is counted. One that runs out of steps may have up to 50 meV left. The size correction (after Kumagai and Oba) uses a static permittivity of 7.8 to 8.0 by axis.", "An electron that might trap itself beside it wasn't sought. Only the nearest neighbours are listed, so longer bonds may be left out.", "The remaining notes are on the crystal's structure and ground state.", "The gap in r²SCAN+rVV10 is typically 20 to 30% too narrow, by our tests."], "caution": "Some of these results are doubtful; see the notes after them.", "structure": {"cell": {"a": 4.08, "b": 8.203, "c": 5.783}, "sites": [["Mg", "2a", 0, 0.1315, 0], ["Zn", "2a", 0, 0.6188, 0.004], ["Se", "2a", 0, 0.3832, 0.264], ["Se", "2a", 0, 0.8679, 0.2374]], "relaxed_in": "r²SCAN+rVV10", "starting_structure": "a calculated one from the Alexandria database"}, "values": {"host_band_gap_eV": 3.77, "stable_charges": [0], "transition_levels": []}, "ground_state": {"method": "r²SCAN+rVV10", "program": "our DFT code", "energy_above_hull_meV_per_atom": 25, "magnetic_order": "none"}, "notes_on_the_results": {"notes": ["VASP then ran DD-RSH-CAM on two of the defect's structures and on the perfect cell, with the atoms held. Those are the states that were stable in r²SCAN or might become so, and the hybrid hasn't tested any other charge. The valence-band top is the perfect cell's highest level, moved by r²SCAN's step from its k-point to the true top, and the gap of 3.8 eV is DD-RSH-CAM's by our DFT code. DD-RSH-CAM's share of exact exchange falls from 100% at short range to 19% at long range, which is the inverse of the crystal's electronic permittivity, and is half way between at 0.4 Å.", "The defect is neutral at every Fermi level, with no level found in the gap. No positive state was found to be stable in the gap (though the crossing (+2/0) lies only 0.25 eV inside the valence band). No negative state was found to be stable in the gap.", "Counting from the valence-band top, the study from r²SCAN+rVV10's energies, in HSE06's gap of 3.0 eV, has no level in the gap.", "At a charge of 0, it has 4 Se at 2.56 Å, where Zn had 4 Se at 2.46 Å.", "At a charge of +2, DD-RSH-CAM leaves a force of 0.7 eV/Å, net of any in the perfect cell, on an atom of a localised state that misses being stable by 0.49 eV, so that state might gain up to some tenths of an eV by relaxing.", "Another form of this crystal is 1 meV per atom lower, so this one may be unstable to a distortion that this supercell can't hold."]}, "run_times": {"this_property": ["Our DFT code, r²SCAN DFPT permittivity and Born charges with their ground state (8 atoms, 80 k-points, 350-point k-mesh for the density and further k-points of its own for the field's response): 69 s on 16 vCPUs (Intel Xeon).", "Our DFT code, RPA@r²SCAN dielectric matrix at one q-point with its ground state (8 atoms, 4 k-points, 807 empty bands, 150 eV screening cutoff): 28 s on 16 vCPUs (Intel Xeon).", "Our DFT code, DD-RSH-CAM single point (8 atoms, 64 k-points): 44 s on 16 vCPUs (Intel Xeon).", "Our DFT code, r²SCAN single point, 2 runs (8 atoms): 10 s (48 k-points) and 13 s (210 k-points) on 4 vCPUs.", "Our DFT code, r²SCAN single point with band energies, 3 runs (8 atoms): from 6 s (48 k-points, bands at 4 k-points) to 13 s (48 k-points, bands at 87 k-points) on 4 vCPUs (AMD EPYC), summing to 26 s.", "Our DFT code, HSE06 single point (8 atoms, 64 k-points): 44 s on 16 vCPUs (Intel Xeon).", "Our DFT code, r²SCAN DFPT Γ-point phonons, permittivity and Born charges with their ground state (8 atoms, 80 k-points, 350-point k-mesh for the density and further k-points of its own for the field's response): 2.2 min on 4 vCPUs (AMD EPYC 9R45).", "pydefect, finite-size charge corrections, 17 runs: 2 to 4 s each on 4 vCPUs (AMD EPYC), summing to 39 s.", "Its runs, timed or not, include those on the perfect crystal, and the semilocal search for the defect's structures."]}}